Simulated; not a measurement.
{"series": "Ions by the loss of SiMe3 from M(SiMe3), in the gas", "what_changes": "the central atom, M", "about": "These values are gathered from the members' own records, and the series may have further members that aren't given here. A pair of members is compared in the methods that have both. The methods disagree on it if two put it in opposite orders, each by more than any stated margin, and it's otherwise too close to tell if one is within that margin. Signs are counted likewise. A percentage is null where the mean size is within the margin. Agreement between methods doesn't show that they're right.", "quantities": [{"quantity": "the threshold at 0 K of dissociative attachment, with the electron on what is lost, in eV", "methods_and_checks": ["A threshold is the least energy that an electron has to bring for the parts at rest, with no barrier or resonance calculated, and a negative one means that the step gives out energy. Single points in PySCF, in a triple-zeta basis with diffuse functions (quadruple zeta for CCSD(T)), on ωB97X-D3(BJ) structures, with a shared spin–orbit shift and, unless the value is vertical, zero-point energy. A member may never have been made. Each ion has the lowest form that any start reached. Other isomers weren't searched for, and may lie lower. Thresholds of attachment aren't checked against measurements."], "members": [{"member": "e⁻ + Zn(SiMe3) → Zn + SiMe3⁻", "ωB97M-V": -0.32, "PBE0-D3(BJ)": -0.08, "r²SCAN-D4": -0.03, "B2GP-PLYP-D3(BJ)": -0.18, "CCSD(T)": -0.28}, {"member": "e⁻ + Sb(SiMe3) → Sb + SiMe3⁻", "ωB97M-V": 1.47, "PBE0-D3(BJ)": 1.63, "r²SCAN-D4": 1.57, "B2GP-PLYP-D3(BJ)": 1.55, "CCSD(T)": 1.29}, {"member": "e⁻ + Se(SiMe3) → Se + SiMe3⁻", "ωB97M-V": 2.59, "PBE0-D3(BJ)": 2.73, "r²SCAN-D4": 2.75, "B2GP-PLYP-D3(BJ)": 2.65, "CCSD(T)": 2.47}, {"member": "e⁻ + Te(SiMe3) → Te + SiMe3⁻", "ωB97M-V": 2.05, "PBE0-D3(BJ)": 2.21, "r²SCAN-D4": 2.16, "B2GP-PLYP-D3(BJ)": 2.14, "CCSD(T)": 1.93}], "agreement": {"margin": 0.05, "all methods": {"on_each_member's_sign": {"agree": 3, "disagree": 0, "too_close_to_tell": 1}, "on_each_pair's_order": {"agree": 6, "disagree": 0}}, "PBE0-D3(BJ) against ωB97M-V": {"on_each_member's_sign": {"agree": 4, "disagree": 0}, "on_each_pair's_order": {"agree": 6, "disagree": 0}, "mean_difference": 0.175, "mean_absolute_difference_as_percent_of_the_mean_size": 10.9, "mean_absolute_difference_in_changes_between_members_as_percent_of_their_mean_size": 3.2}, "r²SCAN-D4 against ωB97M-V": {"on_each_member's_sign": {"agree": 3, "disagree": 0, "too_close_to_tell": 1}, "on_each_pair's_order": {"agree": 6, "disagree": 0}, "mean_difference": 0.165, "mean_absolute_difference_as_percent_of_the_mean_size": 10.3, "mean_absolute_difference_in_changes_between_members_as_percent_of_their_mean_size": 6.7}, "B2GP-PLYP-D3(BJ) against ωB97M-V": {"on_each_member's_sign": {"agree": 4, "disagree": 0}, "on_each_pair's_order": {"agree": 6, "disagree": 0}, "mean_difference": 0.0925, "mean_absolute_difference_as_percent_of_the_mean_size": 5.8, "mean_absolute_difference_in_changes_between_members_as_percent_of_their_mean_size": 2.7}, "CCSD(T) against ωB97M-V": {"on_each_member's_sign": {"agree": 4, "disagree": 0}, "on_each_pair's_order": {"agree": 6, "disagree": 0}, "mean_difference": -0.095, "mean_absolute_difference_as_percent_of_the_mean_size": 7.2, "mean_absolute_difference_in_changes_between_members_as_percent_of_their_mean_size": 7.1}}}, {"quantity": "the threshold at 0 K of dissociative ionisation, in eV", "methods_and_checks": ["A threshold is the least energy that an electron has to bring for the parts at rest, with no barrier or resonance calculated, and a negative one means that the step gives out energy. Single points in PySCF, in a triple-zeta basis with diffuse functions (quadruple zeta for CCSD(T)), on ωB97X-D3(BJ) structures, with a shared spin–orbit shift and, unless the value is vertical, zero-point energy. A member may never have been made. Each ion has the lowest form that any start reached. Other isomers weren't searched for, and may lie lower. The check that follows covers only the members that are marked as within it. On 16 measured thresholds of dissociative ionisation (of halomethanes, three hydrides and three carbonyls), ωB97M-V is off by a mean of 0.25 eV (2.1%), which passes the limit of 3% that was set beforehand, as do its trends."], "members": [{"member": "e⁻ + Zn(SiMe3) → Zn⁺ + SiMe3 + 2 e⁻", "ωB97M-V": 10.03, "PBE0-D3(BJ)": 9.94, "r²SCAN-D4": 10.08, "B2GP-PLYP-D3(BJ)": 9.88, "CCSD(T)": 10.01}, {"member": "e⁻ + Sb(SiMe3) → Sb⁺ + SiMe3 + 2 e⁻", "note": "One determinant may give only part of the spin–orbit lowering of the free Sb⁺, so thresholds that produce it may be too high.", "ωB97M-V": 10.98, "PBE0-D3(BJ)": 11.08, "r²SCAN-D4": 11.13, "B2GP-PLYP-D3(BJ)": 10.93, "CCSD(T)": 10.91}, {"member": "e⁻ + Se(SiMe3) → Se⁺ + SiMe3 + 2 e⁻", "ωB97M-V": 13.22, "PBE0-D3(BJ)": 13.17, "r²SCAN-D4": 13.21, "B2GP-PLYP-D3(BJ)": 13.05, "CCSD(T)": 12.98}, {"member": "e⁻ + Te(SiMe3) → Te⁺ + SiMe3 + 2 e⁻", "ωB97M-V": 11.96, "PBE0-D3(BJ)": 11.92, "r²SCAN-D4": 11.87, "B2GP-PLYP-D3(BJ)": 11.81, "CCSD(T)": 11.7}], "agreement": {"margin": 0.05, "all methods": {"on_each_member's_sign": {"agree": 4, "disagree": 0}, "on_each_pair's_order": {"agree": 6, "disagree": 0}}, "PBE0-D3(BJ) against ωB97M-V": {"on_each_member's_sign": {"agree": 4, "disagree": 0}, "on_each_pair's_order": {"agree": 6, "disagree": 0}, "mean_difference": -0.02, "mean_absolute_difference_as_percent_of_the_mean_size": 0.6, "mean_absolute_difference_in_changes_between_members_as_percent_of_their_mean_size": 5.5}, "r²SCAN-D4 against ωB97M-V": {"on_each_member's_sign": {"agree": 4, "disagree": 0}, "on_each_pair's_order": {"agree": 6, "disagree": 0}, "mean_difference": 0.025, "mean_absolute_difference_as_percent_of_the_mean_size": 0.6, "mean_absolute_difference_in_changes_between_members_as_percent_of_their_mean_size": 7.4}, "B2GP-PLYP-D3(BJ) against ωB97M-V": {"on_each_member's_sign": {"agree": 4, "disagree": 0}, "on_each_pair's_order": {"agree": 6, "disagree": 0}, "mean_difference": -0.13, "mean_absolute_difference_as_percent_of_the_mean_size": 1.1, "mean_absolute_difference_in_changes_between_members_as_percent_of_their_mean_size": 3.4}, "CCSD(T) against ωB97M-V": {"on_each_member's_sign": {"agree": 4, "disagree": 0}, "on_each_pair's_order": {"agree": 6, "disagree": 0}, "mean_difference": -0.148, "mean_absolute_difference_as_percent_of_the_mean_size": 1.3, "mean_absolute_difference_in_changes_between_members_as_percent_of_their_mean_size": 8.4}}}, {"quantity": "the threshold at 0 K of dissociative attachment, with the electron on what remains, in eV", "methods_and_checks": ["A threshold is the least energy that an electron has to bring for the parts at rest, with no barrier or resonance calculated, and a negative one means that the step gives out energy. Single points in PySCF, in a triple-zeta basis with diffuse functions (quadruple zeta for CCSD(T)), on ωB97X-D3(BJ) structures, with a shared spin–orbit shift and, unless the value is vertical, zero-point energy. A member may never have been made. Each ion has the lowest form that any start reached. Other isomers weren't searched for, and may lie lower. Thresholds of attachment aren't checked against measurements."], "members": [{"member": "e⁻ + Sb(SiMe3) → Sb⁻ + SiMe3", "ωB97M-V": 1.33, "PBE0-D3(BJ)": 1.29, "r²SCAN-D4": 1.18, "B2GP-PLYP-D3(BJ)": 1.36, "CCSD(T)": 1.23}, {"member": "e⁻ + Se(SiMe3) → Se⁻ + SiMe3", "ωB97M-V": 1.52, "PBE0-D3(BJ)": 1.45, "r²SCAN-D4": 1.38, "B2GP-PLYP-D3(BJ)": 1.49, "CCSD(T)": 1.44}, {"member": "e⁻ + Te(SiMe3) → Te⁻ + SiMe3", "ωB97M-V": 1.06, "PBE0-D3(BJ)": 1.01, "r²SCAN-D4": 0.91, "B2GP-PLYP-D3(BJ)": 1.08, "CCSD(T)": 0.98}], "agreement": {"margin": 0.05, "all methods": {"on_each_member's_sign": {"agree": 3, "disagree": 0}, "on_each_pair's_order": {"agree": 3, "disagree": 0}}, "PBE0-D3(BJ) against ωB97M-V": {"on_each_member's_sign": {"agree": 3, "disagree": 0}, "on_each_pair's_order": {"agree": 3, "disagree": 0}, "mean_difference": -0.0533, "mean_absolute_difference_as_percent_of_the_mean_size": 4.1, "mean_absolute_difference_in_changes_between_members_as_percent_of_their_mean_size": 6.5}, "r²SCAN-D4 against ωB97M-V": {"on_each_member's_sign": {"agree": 3, "disagree": 0}, "on_each_pair's_order": {"agree": 3, "disagree": 0}, "mean_difference": -0.147, "mean_absolute_difference_as_percent_of_the_mean_size": 11.3, "mean_absolute_difference_in_changes_between_members_as_percent_of_their_mean_size": 2.2}, "B2GP-PLYP-D3(BJ) against ωB97M-V": {"on_each_member's_sign": {"agree": 3, "disagree": 0}, "on_each_pair's_order": {"agree": 3, "disagree": 0}, "mean_difference": 0.00667, "mean_absolute_difference_as_percent_of_the_mean_size": 2.0, "mean_absolute_difference_in_changes_between_members_as_percent_of_their_mean_size": 13.0}, "CCSD(T) against ωB97M-V": {"on_each_member's_sign": {"agree": 3, "disagree": 0}, "on_each_pair's_order": {"agree": 3, "disagree": 0}, "mean_difference": -0.0867, "mean_absolute_difference_as_percent_of_the_mean_size": 6.6, "mean_absolute_difference_in_changes_between_members_as_percent_of_their_mean_size": 4.3}}}]}